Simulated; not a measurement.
{"formula": "Ca2CrTaO6", "space_group": "P2_1/c", "property": "orbital make-up of the electronic states", "method": {"name": "r²SCAN+U (U = 1 eV on Cr), with Löwdin's projections of the states", "program": "our DFT code", "known_error": "In our tests on eleven compounds of Cr to Ni, VASP's U, which acts on other orbitals than our DFT code's, gave the d states 1 to 9 points more of the valence edge, in one made the lowest empty state another band's, and moved the d states' centre up by up to 0.4 eV and the anion's p down by up to 0.6 in the five where those were compared, while another choice of orbitals often changes a share by 10 to 60% of itself."}, "notes": ["Our DFT code projects the states on free atoms' orbitals, made orthogonal by Löwdin's method, and our own script averages over energy, so counts and shares are approximate.", "A shell's centre is the mean energy of the middle 80% of its filled states, over all its element's atoms, and its marks are the means around their 10% and 90% points. Its count includes its share of the bonds, so a formally empty shell has one too.", "What a shell has below the lowest energy that is counted, as in the 2s bands of N, O and F, is left out, so its count can be short.", "Energies are from the valence-band top, and states are counted down to −12 eV. A shell may have gaps between its marks, so its centre is a mean and needn't be a level. Weight in a distant band can pull a mark far out, and the centre too.", "The U lowers the filled states of the shell that it acts on and raises the empty ones, so these figures depend on its size.", "The shares of the highest filled and the lowest empty state are means over any states that are degenerate with them. Those within 0.3 eV can differ, since a flatter band nearby can outweigh that state.", "The rest of the states lies in shells that aren't named, such as most elements' outer s, or in no orbital, as between the atoms. Most metals' empty p shells aren't projected on, so their neighbours' counts and shares take in part of that weight.", "The empty d shell of Ca is projected on for the shares, and not for the counts.", "The d shell of Ca is wide enough to take in part of the neighbours' states, so its weight in the filled states can be too high.", "These states are calculated without spin–orbit coupling, which would split Ta 5d.", "The remaining notes are on the crystal's structure and ground state.", "In our tests on oxides, the gap in r²SCAN with a U missed measured ones by 0.5 eV on average, and was about as often too wide as too narrow.", "r²SCAN+U can choose the wrong magnetic order, or give one to a crystal that really has none."], "caution": "The crystal's structure or ground state is in some doubt; see the notes after the results.", "values": {"filled_shells": {"Cr 3d": {"electrons_per_atom": 4.1, "centre_eV": -2.27, "lower_mark_eV": -5.1, "upper_mark_eV": -0.2}, "Ta 5d": {"electrons_per_atom": 2.4, "centre_eV": -4.62, "lower_mark_eV": -5.6, "upper_mark_eV": -2.8}, "O 2p": {"electrons_per_atom": 5.1, "centre_eV": -3.14, "lower_mark_eV": -5.3, "upper_mark_eV": -1.4}}, "shares_within_0.3_eV_of_the_valence_band_top_percent": {"Cr 3d": 57, "O 2p": 38, "Ca 3d": 2, "Ta 5d": 1, "the rest": 3}, "shares_within_0.3_eV_of_the_conduction_band_bottom_percent": {"Cr 3d": 50, "Ta 5d": 31, "O 2p": 9, "Ca 3d": 3, "the rest": 8}, "shares_of_the_highest_filled_state_percent": {"Cr 3d": 54, "O 2p": 42, "Ca 3d": 2, "Ta 5d": 1, "the rest": 2}, "shares_of_the_lowest_empty_state_percent": {"Cr 3d": 53, "Ta 5d": 29, "O 2p": 7, "Ca 3d": 3, "the rest": 8}}, "structure": {"cell": {"a": 5.406, "b": 5.517, "c": 9.393, "beta": 124.93}, "sites": [["Ca", "4e", 0.2383, 0.0454, 0.7486], ["Cr", "2a", 0, 0, 0], ["Ta", "2d", 0.5, 0, 0.5], ["O", "4e", 0.1639, 0.2067, 0.4574], ["O", "4e", 0.2495, 0.7088, 0.455], ["O", "4e", 0.3343, 0.0235, 0.2503]], "relaxed_in": "r²SCAN+U (U = 1 eV on Cr)", "starting_structure": "a calculated one from the Materials Project"}, "ground_state": {"method": "r²SCAN+U", "program": "our DFT code", "energy_above_hull_meV_per_atom": 0, "magnetic_order": "antiferromagnetic"}, "notes_on_the_results": {"notes": ["The remaining notes are on the crystal's structure and ground state.", "Learned potentials relaxed some other structures of this formula and put them higher, and DFT didn't calculate them, so one may still be lower."]}, "run_times": {"this_property": ["Our DFT code, r²SCAN+U single point with density of states, 2 runs (20 atoms, 100 k-points, 800-point k-mesh for the density of states, spin-polarised): 2.0 to 2.5 min each on 16 vCPUs (AMD EPYC).", "Of these, the runs added for the analysis of the shells (methods run: r²SCAN+U) used 33 vCPU-minutes.", "Of these, the runs added for the analysis of the band edges (methods run: r²SCAN+U) used 39 vCPU-minutes.", "A calculation may also rest on runs that weren't added for it."]}}